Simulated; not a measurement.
{"formula": "CrPd2Si3", "space_group": "Pmc2_1", "property": "altermagnetism and spin splitting", "method": {"name": "r²SCAN", "program": "dft", "known_error": "Its classing of a given order agreed with a second analysis for all 137 antiferromagnets in our tests, so it is as sure as the calculated order and structure."}, "notes": ["The remaining notes are on the crystal's structure and ground state.", "r²SCAN puts the magnetic metals Cr, Fe and Co too low in energy beside many of their compounds, so one that has been made can seem unstable, most of all where that element is among its competing phases.", "r²SCAN can give a metal moments that are too large, or that the real one lacks, and can choose the wrong order."], "caution": "The crystal's structure or ground state is in some doubt; see the notes after the results.", "structure": {"cell": {"a": 3.334, "b": 9.035, "c": 5.449}, "sites": [["Cr", "2a", 0, 0.1086, 0], ["Pd", "2a", 0, 0.1986, 0.4993], ["Pd", "2b", 0.5, 0.4608, 0.4903], ["Si", "2a", 0, 0.3657, 0.1592], ["Si", "2b", 0.5, 0.0394, 0.3], ["Si", "2b", 0.5, 0.2754, 0.8247]], "relaxed_in": "r²SCAN", "starting_structure": "a guess, made by putting other elements into a known structure and scaling its cell"}, "values": {"is_altermagnet": false, "largest_spin_moment_within_a_sphere_μB": 0.57, "best_other_order_less_best_altermagnet_meV_per_magnetic_atom": -5.5}, "ground_state": {"method": "r²SCAN", "program": "dft", "energy_above_hull_meV_per_atom": 90, "magnetic_order": "antiferromagnetic"}, "notes_on_the_results": {"notes": ["In the calculated order, spins are opposed in all of the Cr–Cr pairs at 3.33 Å and in all at 3.36 Å. The real crystal's pattern can be another.", "It isn't an altermagnet, since a translation takes one spin's atoms to the other's, which makes the two spins' bands the same at every k-point. Of the orders that were searched, the best altermagnet lies 5.5 meV per Cr higher. That compares the best order of each sort on the structure and k-points of the search's rougher runs, and so leaves out what each gains by relaxing.", "The remaining notes are on the crystal's structure and ground state.", "Against the structure on which the magnetic orders were first compared, the lowest one's relaxation strains the crystal by up to 1.8% and shifts atoms by up to 0.05 Å."]}}